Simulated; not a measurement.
{"material": "amorphous C₄₀H₃₈Si₂₂ at 1.772 g/cm³", "nominal_atomic_percent": {"C": 40.0, "H": 38.0, "Si": 22.0}, "how_its_cells_were_made": "Learned potentials (NEPs) cooled 6 melts of about 137 atoms (starting temperature 3300 to 4000 K) at 7.2 to 33 K/ps, at the stated density. Of several coolings of each, the amorphous one of lowest energy was annealed by the learned potential PET-MAD. The amorphous ones were 6 from the NEP fitted to PBEsol. VASP, in r²SCAN+rVV10 without spin, then relaxed each glass's atoms at 0 K. Springs hindered gas molecules from forming while it was hot. The density is an input. So fast a quench leaves far more dangling bonds than a real film has, and the composition may really crystallise or unmix.", "remarks": ["Some of these results are doubtful; see the notes after them."], "cell": "Number 5 of 5. One cell's values scatter about the glass's.", "atoms_in_the_cell": {"C": 55, "H": 52, "Si": 30}, "structure": {"method": "A learned potential's quench, last relaxed in r²SCAN+rVV10 by our DFT code.", "cubic_cell_side_angstrom": 11.339, "positions_angstrom": {"C": [[4.91, 6.54, 0.27], [2.17, 2.23, 3.12], [6.14, 1.06, 1.92], [8.21, 7.19, 1.19], [3.94, 9.73, 7.2], [4.35, 10.86, 9.92], [10.63, 10.96, 10.6], [3.77, 3.48, 0.53], [10.86, 4.83, 0.68], [0.55, 3.68, 0.86], [9.53, 4.52, 0.11], [6.23, 2.38, 10.31], [9.07, 9.84, 1.53], [2.42, 7.1, 8.4], [4.83, 6.88, 3.14], [8.06, 4.23, 4.9], [10.0, 4.03, 6.81], [6.77, 4.18, 1.36], [9.49, 1.84, 1.78], [11.13, 7.93, 11.32], [4.85, 1.42, 2.63], [10.76, 5.93, 9.03], [4.37, 2.88, 7.28], [2.04, 11.25, 2.43], [0.59, 6.41, 6.17], [10.59, 2.91, 9.94], [4.71, 5.0, 9.25], [2.32, 0.46, 1.03], [7.23, 8.08, 1.57], [7.16, 10.63, 10.76], [0.14, 8.91, 8.29], [2.42, 7.19, 1.64], [6.76, 8.71, 5.94], [7.63, 9.49, 2.01], [3.41, 2.75, 8.52], [5.98, 8.08, 8.99], [4.73, 9.66, 1.35], [8.94, 8.44, 9.43], [4.12, 5.56, 2.76], [7.48, 5.61, 10.04], [9.35, 3.61, 10.43], [2.38, 3.82, 8.26], [2.01, 5.65, 10.67], [1.99, 0.78, 3.45], [8.24, 6.54, 7.3], [2.66, 5.76, 2.22], [7.2, 3.75, 7.76], [11.12, 3.83, 4.21], [3.06, 7.93, 9.52], [1.21, 3.6, 7.48], [10.8, 1.39, 2.01], [5.4, 6.01, 6.58], [0.42, 2.64, 10.98], [8.58, 1.46, 0.78], [10.6, 7.76, 3.06]], "H": [[9.62, 10.39, 2.31], [6.4, 0.39, 8.32], [8.24, 4.99, 4.14], [9.42, 1.69, 5.12], [0.7, 8.38, 0.39], [5.77, 5.84, 5.56], [10.75, 4.78, 3.79], [7.32, 9.57, 6.33], [11.33, 8.53, 3.33], [2.94, 1.76, 8.52], [4.52, 0.66, 3.33], [8.93, 7.15, 6.7], [11.16, 6.89, 5.56], [1.84, 10.19, 2.57], [4.66, 10.48, 6.87], [1.96, 5.62, 3.06], [3.77, 2.9, 6.36], [4.25, 7.48, 3.85], [5.77, 6.64, 3.65], [5.83, 9.08, 5.51], [2.37, 9.47, 11.23], [8.88, 8.8, 8.38], [5.04, 2.32, 3.25], [4.37, 9.89, 2.37], [2.84, 7.97, 2.28], [10.64, 0.19, 9.66], [1.1, 9.43, 8.24], [9.79, 7.81, 3.8], [1.35, 7.36, 1.65], [3.61, 0.04, 9.29], [1.05, 2.53, 7.23], [10.74, 5.37, 1.63], [1.77, 0.46, 4.47], [7.02, 4.19, 2.43], [7.36, 8.27, 5.14], [11.09, 6.79, 3.16], [1.35, 2.68, 10.39], [9.14, 2.65, 2.45], [10.32, 1.97, 9.44], [1.55, 6.7, 5.71], [6.94, 1.03, 2.67], [7.18, 2.73, 7.35], [7.52, 9.55, 3.1], [4.36, 6.35, 6.49], [2.84, 7.35, 7.42], [2.58, 2.82, 3.95], [2.95, 10.2, 7.23], [10.81, 9.36, 7.55], [5.03, 2.01, 7.21], [7.11, 3.73, 4.69], [3.9, 8.95, 6.44], [4.09, 4.88, 3.62]], "Si": [[8.9, 6.53, 9.05], [7.96, 5.43, 0.5], [7.29, 9.02, 9.89], [2.22, 4.53, 0.74], [6.04, 0.48, 9.78], [7.59, 3.71, 9.59], [0.39, 0.85, 0.45], [6.55, 7.37, 7.25], [9.61, 3.17, 5.15], [2.88, 5.4, 9.05], [9.85, 8.13, 1.37], [5.76, 6.36, 9.98], [4.33, 9.12, 8.94], [3.35, 1.99, 1.65], [3.42, 10.47, 0.2], [0.28, 4.55, 6.01], [4.98, 4.84, 1.24], [8.92, 11.13, 0.13], [3.1, 7.07, 11.17], [0.44, 2.81, 2.65], [0.55, 7.09, 7.96], [6.93, 2.31, 0.75], [10.64, 9.13, 9.98], [5.35, 7.82, 1.54], [4.52, 3.28, 10.11], [6.34, 10.64, 1.2], [10.89, 4.11, 8.45], [8.32, 4.78, 6.7], [5.42, 4.44, 7.62], [0.2, 6.14, 10.74]]}}, "density": {"method": "It's an input.", "g_per_cm3": 1.77}, "pressure": {"method": "The static pressure at that density, in r²SCAN+rVV10 by our DFT code.", "known_error": "It was within 1.5 GPa of VASP's in 19 films. It depends on the quench, and isn't a prediction of a deposited film's stress.", "gpa": -2.7}, "thermal_conductivity": {"method": "Calculated by the harmonic theory of Allen and Feldman, in r²SCAN+rVV10 without spin, by our plane-wave PAW DFT code. That relaxed the cell's atoms again at its volume, to 0.003 eV/Å, and found its force constants by perturbation theory, at 500 eV and the k-point (¼, ¼, ¼). They were interpolated to 4×4×4 wavevectors. The long-ranged forces of the Born charges are left out in this cell, where the filled and empty levels at that k-point, which may be a defect's, lie within 0.5 eV, and the levels there are smeared by 0.05 eV. A mode's diffusivity sums its couplings to the others by the heat flux, and we gave that sum's delta function a Gaussian's standard deviation of 1.8 meV, which is four spacings of the lower half of the modes. The modes have Bose–Einstein statistics, and the structure is frozen at every temperature. Anharmonicity, the long free paths of sound waves, any electrons' heat and a film's interfaces are left out.", "known_error": "It failed its check, and can read far too low. For 17 films of silicon nitride, silicon and carbon at room temperature, it gave a median 0.7 of the measured value, and 0.4 to 1.0 for eight in ten. It told them apart no better than one constant does. Hydrogenated silicon came out at a third of the measured value, and a bulk diamond-like carbon at under a tenth. Three carbon films read 0.8 to 1.5 at room temperature, and 0.4 to 0.9 at 100 K.", "cautions": ["Some of these results are doubtful; see the notes after them."], "at_300_k_w_per_m_k": 0.555, "along_x_y_and_z_at_300_k_w_per_m_k": [0.85, 0.563, 0.252], "by_temperature_w_per_m_k": {"100 K": 0.252, "150 K": 0.367, "200 K": 0.45, "250 K": 0.511, "300 K": 0.555, "400 K": 0.613, "500 K": 0.646, "600 K": 0.667}, "notes_on_the_results": {"cautions": ["In this cell, halving or doubling the Gaussian changes the value at 100 K by 16%."]}}, "notes_on_the_results": {"remarks": ["At this density 1 of the 6 melts ended with a large hole, or with no network that runs through the cell in all three directions, and is left out.", "The cells together hold free molecules, which a real film might lose: 1 CH4."]}, "run_times": ["r²SCAN+rVV10 relaxation, perturbation theory and Allen–Feldman sums in our DFT code (137 atoms): 982 s on 16 vCPUs (AMD EPYC)."]}